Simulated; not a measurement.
{"kind": "a ferroelectric domain wall's energy and its barrier to moving", "material": "Hf₀.₅Zr₀.₅O₂ (ordered, in planes that alternate along b)", "phase": "the polar orthorhombic phase (Pca2₁), with its long axis a, its polar and spacer layers of oxygen stacked along b, and its polar axis c. Its non-polar parent is taken as the cubic fluorite", "condition": "on its own relaxed lattice", "wall": "180° wall on (110), with the tetragonal pattern kept and the polar layers in register", "domains": "B is A under the operation (−a,b,−c) about a cation's site of the cubic fluorite. The tetragonal pattern is the oxygen columns' alternating shift along a.", "route": "As the wall moves, each oxygen stays within its own tetrahedron of cations.", "method": "Plane-wave PAW DFT at 0 K, with no applied field and no zero-point energy, in our DFT code, whose builds are named with the runs below. The main method is r²SCAN+rVV10, on whose forces the structures were relaxed. The periodic cell has 180 sites and two walls, and is 55 Å long. Its first two vectors are the single domain's, and its third was free. The two domains were joined at a plane and relaxed, from 1 start. The learned potential PET-MAD then relaxed 15 shaken or shifted copies of one wall, and found no other low form that passed our tests. The step is a climbing elastic band of 7 images, on which one wall moves by 3.64 Å to its next like place, everywhere at once. PET-MAD relaxed 4 starting paths, and DFT 1 of them, with steps that the potential proposed. For those starts and steps, a rough term for long-range electric fields was added to the potential. All that was done again in r²SCAN and PBEsol, each from its own relaxed crystal. The values in LDA and HSE06 are single points on the main method's structures, stretched to each one's own lattice, which tend to agree better than separate relaxations would. Our DFT code's energies are on a 4×3×1 k-mesh through Γ, where the relaxations had it shifted, at a cutoff of 540 eV (510 in HSE06). Its search for lower electronic states was on for each of those points, which were closed shells, without spin. A real wall moves far more easily, by small nuclei and with the help of heat.", "numerical_checks": "In a few early wurtzites and PbTiO₃, VASP's wall energies and barriers on the same structures lay within 3% of these. In 19 walls a search three times as wide changed no energy by over 0.1%, and lowered no barrier by over 3.4 mJ/m² (7%). In short cells of 17 wurtzites and PbTiO₃ the RPA's wall energies lay 3 to 14% over r²SCAN's, and its barriers within 9%. In AgI, CuI and CuBr its energies were 25 to 290% higher, and its barriers up to 41%. In nine fluorites its energies lay within 3%, but for the Pbca wall's, which were about 10 mJ/m² (35 to 71%) lower, and its barriers were up to 54% higher. In longer cells GaN's values moved by under 1%, and the energy and barrier of PbTiO₃'s 90° wall by 1.5 and 11%.", "series": ["Domain walls in Hf₀.₅Zr₀.₅O₂ (ordered, in planes that alternate along b), on its own relaxed lattice, changing the wall", "The 180° wall on (110), with the tetragonal pattern kept and the polar layers in register, moving so that each oxygen stays within its own tetrahedron of cations, in crystals of the fluorite family on their own lattices, changing the crystal"], "lab_check": "No measured wall energy, barrier or binding energy was found for HfO₂ or ZrO₂, so these values are unchecked. Of the first twelve 180° walls calculated in Hf₀.₅Zr₀.₅O₂, the main method's lowest is the one that is locally Pbca, which is the one that has been imaged (PMC8814215). That is a weak test, since earlier calculations agree. A preprint's line scans find more La at two of HfO₂'s walls than in the domains (arXiv:2603.15041), and our mark, set beforehand, was that La paired with a vacancy binds by over 0.05 eV at more than half of the walls. It does so at four of the six that were calculated, one of them by only 0.07 eV, and the other two give no binding, since the vacancy hops. That too is weak, as it tests only a sign, and our rule for telling a hop was settled after those runs.", "wall_energy_mJ_per_m2": {"r²SCAN+rVV10": 338.7, "r²SCAN": 317.4, "PBEsol": 315.6, "LDA": 334.8, "HSE06": 302.8}, "barrier_to_one_step_mJ_per_m2": {"r²SCAN+rVV10": 58.8, "r²SCAN": 53.5, "PBEsol": 59.2, "LDA": 68.7, "HSE06": 56.2}, "agreement": "The methods agree on the sign of the wall's energy, and span 11% of the largest value. The methods agree on the sign of the barrier, and span 22% of the largest value.", "frame": "The wall lies in the xy plane, with the domain A above it and B below, and a step moves it upwards, so that B grows. From the non-polar parent, A's cations are shifted against its anions towards +x, and B's towards −x, and at a 90° wall both towards +z as well. A row is a line of atoms along x.", "in_r²SCAN+rVV10": {"single_domain": {"lattice_Å": {"a": 5.251, "b": 5.039, "c": 5.063}, "change_of_polarisation_as_the_wall_passes_by_Berry_phases_µC_per_cm2": 108.1}, "expansion_across_the_wall_pm": 1, "offset_of_A's_cation_lattice_from_B's_along_x_and_y_pm": [15, -9], "rows_across_the_wall": {"columns": "element, height above the wall (Å), shift along x (Å) from the middle of its four cations in the cubic parent", "rows": ["O -7.4 0.575", "O -7.4 0.006", "O -5.5 0.016", "O -5.5 0.523", "O -3.7 0.491", "O -3.7 -0.007", "O -1.9 0.017", "O -1.9 0.432", "O -0.1 0.005", "O -0.1 -0.018", "O 1.7 -0.004", "O 1.7 -0.468", "O 3.6 -0.407", "O 3.6 0.000", "O 5.4 -0.002", "O 5.4 -0.551", "O 7.2 -0.534", "O 7.2 -0.019"]}, "bonds_and_charges": {"about": "An ion's neighbours are the counter-ions within 1.27 times the mean of its three shortest bonds.", "in_a_domain": {"Hf": {"ions_by_number_of_neighbours": {"7": 2}, "shortest_mean_longest_bond_Å": [2.029, 2.144, 2.23], "least_and_most_Bader_charge": [2.73, 2.73]}, "Zr": {"ions_by_number_of_neighbours": {"7": 2}, "shortest_mean_longest_bond_Å": [2.035, 2.16, 2.26], "least_and_most_Bader_charge": [2.69, 2.69]}, "O": {"least_and_most_Bader_charge": [-1.36, -1.35]}}, "within_2.9_Å_of_the_wall": {"Hf": {"ions_by_number_of_neighbours": {"7": 2, "8": 1}, "shortest_mean_longest_bond_Å": [2.01, 2.171, 2.443], "least_and_most_Bader_charge": [2.72, 2.75]}, "Zr": {"ions_by_number_of_neighbours": {"7": 2, "8": 1}, "shortest_mean_longest_bond_Å": [2.018, 2.186, 2.425], "least_and_most_Bader_charge": [2.69, 2.7]}, "O": {"least_and_most_Bader_charge": [-1.39, -1.32]}}, "the_same_at_the_top_of_the_step": {"Hf": {"ions_by_number_of_neighbours": {"7": 2, "8": 1}, "shortest_mean_longest_bond_Å": [2.025, 2.19, 2.607], "least_and_most_Bader_charge": [2.72, 2.74]}, "Zr": {"ions_by_number_of_neighbours": {"7": 2, "8": 1}, "shortest_mean_longest_bond_Å": [2.033, 2.202, 2.483], "least_and_most_Bader_charge": [2.69, 2.7]}, "O": {"least_and_most_Bader_charge": [-1.38, -1.34]}}}, "step": {"wall's_area_in_the_cell_Å2": 36.8, "images'_energies_meV": [0, 23, 71, 116, 135, 118, 66, 20, 0], "share_of_the_step's_dipole_by_formal_charges": [0.0, 0.11, 0.23, 0.35, 0.49, 0.64, 0.78, 0.9, 1.0], "furthest_move": "O, by 0.98 Å", "field_that_would_tilt_every_image_below_the_start_to_first_order_MV_per_cm": 3.6}}, "in_r²SCAN": {"lattice_Å": {"a": 5.265, "b": 5.051, "c": 5.078}, "change_of_polarisation_as_the_wall_passes_by_Berry_phases_µC_per_cm2": 104.1}, "in_PBEsol": {"lattice_Å": {"a": 5.242, "b": 5.034, "c": 5.056}, "change_of_polarisation_as_the_wall_passes_by_Berry_phases_µC_per_cm2": 109.1}, "band_edges": {"about": "On the k-mesh, with the potentials lined up in the middles of the domains.", "r²SCAN+rVV10": {"gap_of_a_single_domain_eV": 4.561, "gap_of_the_cell_with_walls_eV": 4.529, "shifts_of_its_valence_and_conduction_edges_eV": [0.04, 0.0]}, "HSE06": {"gap_of_a_single_domain_eV": 5.689, "gap_of_the_cell_with_walls_eV": 5.651, "shifts_of_its_valence_and_conduction_edges_eV": [0.04, 0.0]}}, "structure_in_r²SCAN+rVV10": {"about": "The atoms within 5.5 Å of the plane where the domains were joined, in Å.", "cell": [[5.063, 0.0, 0.0], [0.0, 7.277, 0.0], [0.025, -1.572, 54.558]], "atoms": ["Hf 2.426 1.703 -5.284", "Zr 2.415 5.441 -5.413", "O 1.670 3.648 -4.798", "Hf -0.103 3.353 -3.652", "Zr -0.110 7.112 -3.799", "O 1.663 5.977 -3.496", "O 4.190 5.134 -4.241", "O 1.142 1.510 -3.623", "O 3.670 1.700 -3.407", "Hf 2.478 5.487 -1.707", "Zr 2.379 1.936 -1.765", "O 1.158 3.579 -1.985", "O 3.710 3.771 -1.797", "O 1.593 7.412 -1.309", "O 4.173 6.711 -1.994", "Hf -0.008 -0.050 -0.017", "Zr -0.150 3.672 0.019", "O 1.156 2.081 0.246", "O 3.767 1.551 -0.246", "O 1.167 5.299 -0.146", "O 3.701 5.640 0.142", "Hf 2.544 1.694 1.752", "Zr 2.427 5.423 1.752", "O 1.223 -0.099 1.748", "O 3.780 0.080 1.965", "O 0.726 4.194 1.996", "O 3.287 3.503 1.287", "Hf 0.014 3.784 3.819", "Zr -0.005 0.265 3.635", "O 0.856 5.767 4.179", "O 3.363 4.951 3.498", "O 1.278 1.949 3.385", "O 3.806 2.146 3.594", "Hf 2.570 5.455 5.410", "Zr 2.553 1.918 5.293", "O 1.293 3.630 5.494", "O 3.281 -0.025 4.789"]}, "run_times": ["r²SCAN+rVV10 relaxation of the unit cell in our DFT code, with starts or steps proposed by the learned potential PET-MAD, and its Berry phases (12 atoms): 61 s on 8 vCPUs (AMD EPYC).", "r²SCAN+rVV10 relaxations and elastic bands of a clean wall in our DFT code, with starts or steps proposed by the learned potential PET-MAD and a rough term for long-range fields (180 atoms): 5,772 s on 16 vCPUs (AMD EPYC).", "r²SCAN+rVV10 single points in our DFT code, with a search for lower electronic states (180 atoms): 2,088 s on 16 vCPUs (Intel Xeon).", "LDA relaxation of the unit cell in our DFT code, with starts or steps proposed by the learned potential PET-MAD, and its Berry phases (12 atoms): 61 s on 8 vCPUs (AMD EPYC).", "LDA single points in our DFT code, with a search for lower electronic states (180 atoms): 353 s on 16 vCPUs (AMD EPYC).", "HSE06 relaxation of the unit cell in our DFT code, with starts or steps proposed by the learned potential PET-MAD (12 atoms): 113 s on 8 vCPUs (AMD EPYC 9755).", "HSE06 single points in our DFT code, with a search for lower electronic states (180 atoms): 4,499 s on 60 vCPUs (AMD EPYC).", "r²SCAN relaxation of the unit cell in our DFT code, with starts or steps proposed by the learned potential PET-MAD, and its Berry phases (12 atoms): 75 s on 8 vCPUs (AMD EPYC).", "r²SCAN relaxations and elastic bands of a clean wall in our DFT code, with starts or steps proposed by the learned potential PET-MAD and a rough term for long-range fields (180 atoms): 6,986 s on 16 vCPUs (Intel Xeon).", "r²SCAN single points in our DFT code, with a search for lower electronic states (180 atoms): 1,436 s on 16 vCPUs (Intel Xeon 6975P-C).", "PBEsol relaxation of the unit cell in our DFT code, with starts or steps proposed by the learned potential PET-MAD, and its Berry phases (12 atoms): 74 s on 8 vCPUs (AMD EPYC).", "PBEsol relaxations and elastic bands of a clean wall in our DFT code, with starts or steps proposed by the learned potential PET-MAD and a rough term for long-range fields (180 atoms): 9,399 s on 16 vCPUs (Intel Xeon).", "PBEsol single points in our DFT code, with a search for lower electronic states (180 atoms): 347 s on 16 vCPUs (Intel Xeon)."]}